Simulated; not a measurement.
{"formula": "KAuCl2", "space_group": "R-3m", "property": "spin–orbit splittings at the band edges", "method": {"name": "r²SCAN with spin–orbit coupling", "program": "dft", "known_error": "In our tests on 11 semiconductors with no atom heavier than tellurium, r²SCAN's split-off energies were typically 5% under the measured ones (in Carrier and Wei, arXiv:cond-mat/0403409), while its gaps are usually too narrow, and its spin splittings have had only one test against measurement (Sakano et al., arXiv:1205.3005)."}, "notes": ["The bands, and so the gap, were made self-consistent with spin–orbit coupling, with no atom moved.", "The crystal has an inversion, which with time reversal keeps every level twofold, so no band's spins are split.", "Coordinates of k are in the reciprocal axes of the conventional cell.", "The remaining notes are on the crystal's structure and ground state.", "In our tests on compounds of Rh, Ir, Pd, Pt or Au with oxygen or a halogen, the gap in r²SCAN+rVV10 was typically 30 to 50% narrower than HSE06's, which may itself be too wide.", "With spin–orbit coupling a gap in r²SCAN+rVV10 is usually too narrow, so it needn't be nearer the real one than the gap without."], "values": {"r²SCAN_gap_without_the_coupling_eV": 3.93, "r²SCAN_gap_with_the_coupling_eV": 3.65, "valence_top_at": "zone-boundary point k = (0, 0, 1.5)", "conduction_bottom_at": "Γ", "valence_spin_splitting_meV": 0, "valence_spin_splitting_coefficient_α_eV_Å": 0, "conduction_spin_splitting_meV": 0, "conduction_spin_splitting_coefficient_α_eV_Å": 0}, "structure": {"cell": {"a": 4.718, "c": 22.251}, "sites": [["K", "3a", 0, 0, 0], ["Au", "3b", 0, 0, 0.5], ["Cl", "6c", 0, 0, 0.398]], "relaxed_in": "r²SCAN+rVV10", "starting_structure": "a calculated one from the Open Quantum Materials Database"}, "ground_state": {"method": "r²SCAN+rVV10", "program": "dft", "energy_above_hull_meV_per_atom": 122, "magnetic_order": "none"}, "notes_on_the_results": {"notes": ["Without the coupling, neither edge is a threefold level that lies clear of the other bands, so no split-off energy is given."]}, "run_times": {"this_property": ["r²SCAN single point, 2 runs (4 atoms): 4 s (64 k-points) and 7 s (256 k-points) on 4 vCPUs (Intel Xeon).", "r²SCAN single point with band energies, 2 runs (4 atoms, 64 k-points): 6 s (bands at 6 k-points) and 7 s (bands at 48 k-points) on 4 vCPUs (Intel Xeon).", "r²SCAN+SOC single point with band energies (4 atoms, 64 k-points, with a search for the band edges over many further k-points): 5 s on 16 vCPUs (Intel Xeon).", "Together these used 2.9 vCPU-minutes."]}}